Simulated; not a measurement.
{"formula": "Zr5Si3", "space_group": "P6_3/mcm", "property": "relaxed structure and ground state", "method": {"name": "SCAN", "program": "VASP 6.6.1", "in_general": "The crystal is relaxed with density functional theory in VASP, a plane-wave PAW code, using SCAN, a meta-GGA functional, with spin. DFT starts from a learned potential's guess (PET-MAD or PET-OMat) where that lies near the starting structure, and from the starting structure too where the guess goes far. A few collinear magnetic orders are tried wherever a moment survives, and the relaxation keeps the starting symmetry unless such an order lowers it. All this is at 0 K, for perfectly ordered crystals, without zero-point energy, spin–orbit coupling, a Hubbard U or long-range dispersion forces. VASP gives the energies, forces and stresses, and our own optimiser moves the atoms and the cell, with the stress corrected for the finite cutoff."}, "structure": {"cell": {"a": 7.995, "c": 5.567}, "sites": [["Zr", "4d", "1/3", "2/3", 0], ["Zr", "6g", 0.2538, 0, 0.25], ["Si", "6g", 0.6109, 0, 0.25]], "relaxed_in": "SCAN", "starting_structure": "a measured one from the Crystallography Open Database", "before_relaxation": {"space_group": "P6_3/mcm", "cell": {"a": 7.886, "c": 5.558}, "sites": [["Zr", "4d", "1/3", "2/3", 0], ["Zr", "6g", 0.25, 0, 0.25], ["Si", "6g", 0.61, 0, 0.25]]}}, "values": {"volume_Å3_per_atom": 19.26, "density_g_per_cm3": 5.82, "formation_energy_eV_per_atom": -0.861, "band_gap_eV": 0.0, "magnetic_order": "none"}, "measured": ["Measured at an unlisted temperature: a = 7.886 Å and c = 5.558 Å (Monatshefte für Chemie 84, 677, 1953; COD 1540890). The relaxed volume is 3.0% larger. In the measured cell, the relaxed fractional coordinates put every atom within 0.03 Å of its measured place."], "notes_on_the_results": {"notes": ["Relaxed Zr₅Si₃: space group P6_3/mcm, 16 atoms in the primitive cell, 19.26 Å³ per atom, 5.82 g/cm³", "Neighbours: Zr1 has 8 Zr (2 at 2.78 and 6 at 3.34 Å) and 6 Si at 2.84 Å. Zr2 has 5 Si (2 at 2.74, 1 at 2.86 and 2 at 2.99 Å) and 10 Zr (4 at 3.34, 4 at 3.44 and 2 at 3.51 Å). Si has 9 Zr at 2.74 to 2.99 Å. The shortest Si–Si distance is 3.30 Å.", "Formation energy: −0.861 eV per atom, from ω-Zr (space group P6/mmm; SCAN puts this form 15 meV per atom lower than hcp Zr) and Si (space group Fd-3m).", "Magnetism: no moments. No lower state came from starting with parallel spins. The first, coarse run had moments, which died in the relaxation.", "Band gap (SCAN): none, so it is a metal. The density of states at the Fermi level, averaged over about 0.1 eV, is 0.40 per eV per atom."]}, "run_times": {"this_calculation": ["VASP, SCAN single point, 4 runs (16 atoms): from 4.6 min (96 k-points, light settings) to 15 min (36 k-points, spin-polarised, light settings) on 4 vCPUs (Intel Xeon), summing to 40 min.", "The learned potential PET-OMat, finite-difference Hessian to precondition DFT's relaxation, 3 runs (16 atoms): 9 to 11 s each on 4 vCPUs, summing to 31 s.", "VASP, SCAN relaxation, 3 runs (16 atoms, 3 steps): from 6.8 min (175 k-points) to 15 min (96 k-points, spin-polarised) on 16 vCPUs, summing to 32 min.", "VASP, SCAN single point with band energies (16 atoms, 175 k-points, bands at 68 k-points): 7.4 min on 16 vCPUs (AMD EPYC).", "Together these used 13 vCPU-hours."]}}